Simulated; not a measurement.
{"formula": "LaEuGe2O7", "space_group": "C2", "property": "Mössbauer parameters", "of": {"nucleus": "151Eu"}, "method": {"name": "r²SCAN", "program": "dft", "known_error": "In our tests its isomer shifts missed 26 measured ones by 1.3 mm/s on average, of a range of 14."}, "notes": ["The parameters are for atoms at rest. Velocities are for the γ ray of 21.54 keV. The coupling is eQVzz, for the ground level's tabulated quadrupole moment Q of +903 mb (Stone, IAEA, INDC(NDS)-0833, 2021).", "The isomer shift is against EuF₃, from the density at the nucleus by a straight line that is fitted to the measured shifts of 26 sites. It spreads the shifts of Eu(II) about half as widely again as they are measured. For Eu(III) it has held only in oxides and a fluoride. Beside Cl and Br, r²SCAN left that ion partly divalent, and its shift 4 mm/s too low. We haven't compared this nucleus's calculated couplings with measured ones.", "Spin–orbit coupling is left out, which can move the gradients at and beside Eu. In our tests it moved some heavy elements' by next to nothing, and Bi's in Bi₂Se₃ by over half.", "The gradients are those of the magnetic state, whose order, uneven filling of the orbitals or slight distortion can give a site a gradient or an asymmetry that the structure's symmetry forbids.", "The remaining notes are on the crystal's structure and ground state.", "r²SCAN puts Eu's filled 4f levels too high, which narrows the gap of a compound of divalent Eu or closes it, and its volume can be 5% too small. It also binds trivalent Eu too weakly, by about 0.6 eV for each Eu atom beyond its usual error, in our test against measurement.", "Beside the open 4f shell of trivalent Ce, Eu or Yb, the gap in r²SCAN usually opens at the 4f levels, and was 4 to 8 times too narrow in our tests on five oxides.", "r²SCAN can choose the wrong magnetic order, or give one to a crystal that really has none."], "caution": "The crystal's structure or ground state is in some doubt; see the notes after the results.", "structure": {"cell": {"a": 7.314, "b": 9.461, "c": 4.915, "beta": 101.25}, "sites": [["La", "2a", 0, 0, 0], ["Eu", "2a", 0, 0.3953, 0], ["Ge", "4c", 0.2193, 0.7089, 0.4162], ["O", "2b", 0, 0.7545, 0.5], ["O", "4c", 0.1174, 0.2015, 0.2746], ["O", "4c", 0.2197, 0.5538, 0.224], ["O", "4c", 0.2456, 0.3576, 0.7805]], "relaxed_in": "r²SCAN", "starting_structure": "a calculated one from the Alexandria database"}, "values": {"sites": {"Eu": {"isomer_shift_mm_per_s": 2.2, "quadrupole_coupling_mm_per_s": null}}}, "ground_state": {"method": "r²SCAN", "program": "dft", "energy_above_hull_meV_per_atom": 33, "magnetic_order": "ferromagnetic", "kind_of_order_is_decided_in_this_method": false}, "notes_on_the_results": {"notes": ["At Eu the calculation gives a quadrupole coupling eQVzz of +16.43 mm/s, from Vzz = +13.1 at 57° to its shortest bond (to O) and η = 0.80, with Vzz in 10²¹ V/m².", "No quadrupole coupling is given as a value, since the f shell isn't half full, and this calculation can't be relied on for which of its orbitals are filled.", "No hyperfine field is given, since in our tests at Eu and Gd its contact part was 3 to 8 times the whole measured field.", "The remaining notes are on the crystal's structure and ground state.", "Its Eu has a moment of about 6 μB, which marks it as trivalent, or nearly so. The real trivalent ion has no moment in its ground state, since its orbital moment, which is left out here, cancels its spin. r²SCAN also puts its one empty majority-spin 4f level at or just above the Fermi level, which closes any real gap or makes it far too narrow.", "The magnetic order is undecided, since the lowest states are too close to rank with confidence."]}, "run_times": {"this_property": ["r²SCAN single point with electric field gradients (11 atoms, 250 k-points, spin-polarised): 77 s on 16 vCPUs (Intel Xeon)."]}}